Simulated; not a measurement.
{"formula": "FeTiF6", "space_group": "P-1", "property": "effective masses", "method": {"name": "r²SCAN+U without spin–orbit coupling or phonons, as the bare bands' conductivity masses, averaged over each edge's carriers at 300 K", "program": "Our DFT code and BoltzTraP2 26.3.1"}, "notes": ["A carrier's mass is the harmonic mean over directions.", "The distance to the next band is the least at one k-point, among the states within 0.1 eV of the edge.", "The moments are held in their order, which a real crystal may have lost at 300 K. Another order, even of nearly the same energy, can halve or double a heavy mass.", "Values are capped at 50 mₑ. A heavier mass is only rough, and the interpolation's noise can make it far too light.", "These masses can depend strongly on the U, and with the same U two codes differed by a quarter in one of our tests. Real carriers in such a crystal may hop as small polarons, which are left out.", "The remaining notes are on the crystal's structure and ground state.", "In our tests on five chlorides and bromides, the gap in r²SCAN with a U was up to 1.5 eV too narrow. We have tested no fluoride, whose gap may be several eV too narrow.", "r²SCAN+U can choose the wrong magnetic order, or give one to a crystal that really has none.", "With a U, an order of the d orbitals can distort a crystal far more than it really does."], "caution": "Some of these results are doubtful; see the notes after them.", "structure": {"cell": {"a": 5.184, "b": 5.19, "c": 5.481, "alpha": 90.61, "beta": 118.04, "gamma": 119.42}, "sites": [["Fe", "1a", 0, 0, 0], ["Ti", "1g", 0, 0.5, 0.5], ["F", "2i", 0.1026, 0.8451, 0.7399], ["F", "2i", 0.1082, 0.7375, 0.267], ["F", "2i", 0.471, 0.6285, 0.7366]], "relaxed_in": "r²SCAN+U (U = 2.5 eV on Fe and 1.4 eV on Ti)", "starting_structure": "a calculated one from the Open Quantum Materials Database"}, "values": {"electron_mass_mₑ": 33, "electron_masses_by_direction_mₑ": {"at 20° from [011]": 19, "at 23° from [01−1]": 38, "at 2° from the normal to the bc plane": "over 50"}, "electron_density_of_states_mass_mₑ": 22, "effective_density_of_conduction_states_at_300_K_per_cm3": 2.6e+21, "distance_to_the_next_conduction_band_of_its_spin_eV": 0.0, "hole_mass_mₑ": 25, "hole_masses_by_direction_mₑ": {"along [101]": 8.3, "at 3° from [10−1]": "over 50", "normal to the ac plane": "over 50"}, "hole_density_of_states_mass_mₑ": 21, "effective_density_of_valence_states_at_300_K_per_cm3": 2.4e+21, "distance_to_the_next_valence_band_of_its_spin_eV": 2.07}, "ground_state": {"method": "r²SCAN+U", "program": "our DFT code", "energy_above_hull_meV_per_atom": 0, "magnetic_order": "antiferromagnetic"}, "repeats": [{"of": "a calculation of effective masses", "report": ["Carrier masses, on the structure that our DFT code relaxed, by BoltzTraP2 on VASP's bands in r²SCAN+U without spin–orbit coupling, whose gap is 1.16 eV. They are averaged over the carriers in all of a band edge's valleys at 300 K, with one relaxation time.", "Electrons: 17.5 mₑ at 19° from [011], 33.0 at 22° from [01−1] and 97 at 2° from the normal to the bc plane, with a harmonic mean of 30.6. Their density-of-states mass, with all bands and valleys, is 21.0 mₑ. At the edge's own wavevector, the next band of its spin lies 0.05 eV higher. Among the states within 0.1 eV of the edge, that vertical distance falls to zero.", "Holes: 8.53 mₑ along [101], 610 at 3° from [10−1] and 18000 normal to the ac plane, with a harmonic mean of 25.2. Their density-of-states mass, with all bands and valleys, is 21.3 mₑ. At the edge's own wavevector, the next band of its spin lies 2.32 eV lower. Among the states within 0.1 eV of the edge, that vertical distance falls to about 2.30 eV.", "A mass over 50 mₑ is only rough, and the interpolation's noise can make it far too light.", "The magnetic cell is twice as large as the crystal's primitive cell. That folds the bands, so the next band can be the same one, brought from another wavevector.", "The interpolation failed this tool's checks on a uniform k-mesh of 256 points, so these masses are from one of 770, with any finer points near the band edges.", "Each run chooses its own uniform k-mesh, which here has 770 points, so part of any difference from another run may be the mesh's.", "These masses can depend strongly on the U, and with the same U two codes differed by a quarter in one of our tests. Real carriers in such a crystal may hop as small polarons, which are left out.", "VASP can't search for the lowest filling of the d orbitals, so it was started from the one that our DFT code found, and kept that."], "run_times": {"this_calculation": ["Our DFT code, r²SCAN+U single point, 3 runs (16 atoms, spin-polarised): from 16 s (60 k-points) to 32 s (196 k-points) on 16 vCPUs (Intel Xeon), summing to 66 s.", "Our DFT code, r²SCAN+U single point, 2 runs (16 atoms, 24 k-points, spin-polarised, light settings): 23 to 24 s each on 4 vCPUs (Intel Xeon).", "Our DFT code, r²SCAN+U search for the lowest filling of the orbitals, 2 runs (16 atoms, 18 k-points, spin-polarised, light settings): 17 s to 6.0 min each on 4 vCPUs (Intel Xeon).", "BoltzTraP2, band interpolation and Boltzmann transport (16 atoms, 14 bands, 204 irreducible k-points): 8 s on 4 vCPUs (AMD EPYC).", "BoltzTraP2, band interpolation and Boltzmann transport (16 atoms, 14 bands, 764 irreducible k-points): 28 s on 32 vCPUs (AMD EPYC)."]}}], "notes_on_the_results": {"notes": ["Electrons: 18.6 mₑ at 20° from [011], 37.6 at 23° from [01−1] and 93 at 2° from the normal to the bc plane, with a harmonic mean of 32.9. Their density-of-states mass, with all bands and valleys, is 21.9 mₑ. At the edge's own wavevector, the next band of its spin lies 0.06 eV higher. Among the states within 0.1 eV of the edge, that vertical distance falls to zero.", "Holes: 8.31 mₑ along [101], 590 at 3° from [10−1] and 19000 normal to the ac plane, with a harmonic mean of 24.6. Their density-of-states mass, with all bands and valleys, is 21.1 mₑ. At the edge's own wavevector, the next band of its spin lies 2.08 eV lower. Among the states within 0.1 eV of the edge, that vertical distance falls to about 2.07 eV.", "The magnetic cell is twice as large as the crystal's primitive cell. That folds the bands, so the next band can be the same one, brought from another wavevector.", "A check of the slopes at some points suggests that the interpolation makes the electrons about 8% too heavy.", "The remaining notes are on the crystal's structure and ground state.", "The crystal's relaxation began in space group R-3 with 8 atoms in the primitive cell, and didn't keep that symmetry."], "on_the_method": {"known_error": "We have no test on magnets or on bands as narrow as its electrons' and holes', whose masses depend strongly on the functional and the U, and whose real carriers often hop as small polarons."}}, "run_times": {"this_property": ["Our DFT code, r²SCAN+U single point with band energies, 4 runs (16 atoms, 196 k-points, spin-polarised): from 50 s (bands at 132 k-points) to 70 s (bands at 320 k-points) on 16 vCPUs (Intel Xeon), summing to 3.9 min.", "BoltzTraP2, band interpolation and Boltzmann transport (16 atoms, 14 bands, 216 irreducible k-points): 8 s on 4 vCPUs (AMD EPYC).", "Together these used 63 vCPU-minutes."]}}